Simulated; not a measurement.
{"formula": "Zr2Ta3Fe", "space_group": "R-3m", "property": "Bader charges", "method": {"name": "r²SCAN, with Bader's analysis of the density", "program": "our DFT code", "known_error": "In our tests on over 100 crystals, our DFT code's and VASP's mean charges of an element differed by 0.01 e in the median, and by about 0.3 e at most, in perchlorates, where our DFT code's match a calculation with all the electrons."}, "notes": ["A Bader charge is not an oxidation state: in a salt it's usually smaller, and in an alloy it also counts how the atoms share the space.", "Our own script averages the atoms' charges, and gives any maximum of the density on a bond between two like atoms of a non-metal or metalloid to those atoms.", "Electrons between the atoms, as in an electride, count as an atom's unless the density has a maximum there.", "The values leave out spin–orbit coupling.", "The remaining notes are on the crystal's structure and ground state.", "r²SCAN puts the magnetic metals Cr, Fe and Co too low in energy beside many of their compounds, so one that has been made can seem unstable, most of all where that element is among its competing phases.", "r²SCAN can give a metal moments that are too large, or that the real one lacks, and can choose the wrong order."], "structure": {"cell": {"a": 5.593, "c": 12.45}, "sites": [["Zr", "6c", 0, 0, 0.3754], ["Ta", "9d", 0.5, 0, 0.5], ["Fe", "3a", 0, 0, 0]], "relaxed_in": "r²SCAN", "starting_structure": "a guess, made by putting other elements into another crystal's structure, and relaxing or resizing it with learned potentials"}, "values": {"mean_charges_e": {"Zr": 1.23, "Ta": -0.4, "Fe": -1.28}, "mean_basin_volumes_Å3": {"Zr": 15.8, "Ta": 20.8, "Fe": 18.4}}, "ground_state": {"method": "r²SCAN", "program": "our DFT code", "energy_above_hull_meV_per_atom": 18, "magnetic_order": "antiferromagnetic"}, "run_times": {"this_property": ["Our DFT code, r²SCAN single point with Bader charges (12 atoms, 392 k-points, spin-polarised): 46 s on 16 vCPUs (Intel Xeon)."]}}